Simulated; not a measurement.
{"formula": "Ag5Au6Sb", "space_group": "Immm", "property": "Mössbauer parameters", "of": {"nucleus": "121Sb"}, "method": {"name": "r²SCAN", "program": "dft", "known_error": "In our tests its isomer shifts missed 16 measured ones by 0.5 mm/s on average, and its quadrupole couplings missed 83 measured ones of various elements, three of them Sb's, by 10% in the median."}, "notes": ["The parameters are for atoms at rest. Velocities are for the γ ray of 37.13 keV. The coupling is eQVzz, for the ground level's tabulated quadrupole moment Q of −543 mb (Stone, IAEA, INDC(NDS)-0833, 2021).", "The isomer shift is against InSb, from the density at the nucleus by a straight line that is fitted to the measured shifts of 16 sites. In our tests that line put InSb itself at +0.47 mm/s, and not at zero. How well it ranks similar crystals hasn't been tested.", "Spin–orbit coupling is left out, which can move the gradients at and beside Au and Sb. In our tests it moved some heavy elements' by next to nothing, and Bi's in Bi₂Se₃ by over half."], "caution": "Some of these results are doubtful; see the notes after them.", "values": {"sites": {"Sb": {"isomer_shift_mm_per_s": -2.57, "quadrupole_coupling_mm_per_s": -3.21, "Vzz_1e21_V_per_m2": 7.33, "asymmetry": 0.39, "Vzz_axis": "along b"}}}, "structure": {"cell": {"a": 4.179, "b": 8.263, "c": 12.535}, "sites": [["Ag", "2a", 0, 0, 0], ["Ag", "4i", 0, 0, 0.3267], ["Ag", "4j", 0.5, 0, 0.1646], ["Au", "4h", 0, 0.2559, 0.5], ["Au", "8l", 0, 0.2474, 0.1688], ["Sb", "2d", 0.5, 0, 0.5]], "relaxed_in": "r²SCAN", "starting_structure": "a calculated one from the Alexandria database"}, "ground_state": {"method": "r²SCAN", "program": "dft", "energy_above_hull_meV_per_atom": 47, "magnetic_order": "none"}, "notes_on_the_results": {"notes": ["At Sb, a coarser mesh of k-points changes the quadrupole coupling by 0.23 mm/s.", "By Löwdin's projections, Sb's valence shell holds 1.86 s and 3.67 p electrons, of which the p orbital along the axis of Vzz holds 1.18 electrons, and the two across it 1.24 each on average. These counts move charge from anions to cations, so they compare only between sites with like neighbours, and to about 0.03 electron. In our tests an imbalance of under 0.2 electron followed the gradient poorly. In a few test crystals an s electron was worth about −19 mm/s of shift, and a p electron +1."]}, "run_times": {"this_property": ["r²SCAN single point with electric field gradients (12 atoms, 864 k-points): 28 s on 16 vCPUs (Intel Xeon).", "r²SCAN single point with electric field gradients (12 atoms, 400 k-points): 66 s on 4 vCPUs (Intel Xeon).", "r²SCAN single point (12 atoms, 400 k-points): 1.8 min on 4 vCPUs (Intel Xeon).", "Together these used 19 vCPU-minutes."]}}